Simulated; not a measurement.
{"formula": "InTe", "space_group": "Fm-3m", "property": "lattice thermal conductivity", "of": {"temperature_K": 600}, "method": {"name": "the phonons' Boltzmann equation with three-phonon, four-phonon and isotope scattering but none by electrons, and wave-like tunnelling between branches, on forces from r²SCAN+rVV10", "program": "The DFT code, phono3py 4.13 and FourPhonon 1.3, with our own scripts for the force constants", "known_error": "In our tests near 300 K, some in PBEsol, crystals that were too anharmonic for this method or had imaginary modes came out at 0.3 to 4 times the measured value."}, "notes": ["The supercells' electrons are smeared by 0.2 eV, which weakens any anomaly that comes from the Fermi surface.", "Wavevectors q are in the reciprocal axes of the conventional cell.", "The values leave out spin–orbit coupling.", "The remaining notes are on the crystal's structure and ground state.", "The measured crystal that matches it was made under high pressure, and may be only metastable at normal pressure.", "A real form can lie above another if it is made at high pressure or temperature. DFT can also misrank two forms, as r²SCAN puts rutile above anatase, and hcp Co above bcc."], "caution": "Some of these results are doubtful; see the notes after them.", "structure": {"cell": {"a": 6.19}, "sites": [["In", "4a", 0, 0, 0], ["Te", "4b", 0.5, 0.5, 0.5]], "relaxed_in": "r²SCAN+rVV10", "starting_structure": "a measured one from the Crystallography Open Database"}, "values": {"conductivity_W_per_m_K": null}, "ground_state": {"method": "r²SCAN+rVV10", "program": "dft", "energy_above_hull_meV_per_atom": 48, "magnetic_order": "none"}, "notes_on_the_results": {"notes": ["The conductivity isn't settled, since in displacements as large as thermal motion's at 600 K the cubic forces are 39.5% of the harmonic ones, and we trust force constants of the lattice at rest only up to 30%. Its phonons' widths are on average 7.0% of their frequencies. The fitted force constants give no imaginary phonon.", "The solution itself came to 1.55 W/(m K), as a mean over directions. That and the figures below may be far off, and count as no values. In our tests, crystals that were too anharmonic mostly came out at 0.4 to 0.9 times their measured conductivities, but CuI at 4 times. The force constants were fitted to the forces in 72 randomly displaced supercells, without the long-range forces of Born charges, which need a gap.", "In r²SCAN+rVV10 the crystal has no gap, or one of under 0.1 eV. Heat that electrons carry, which is most of a good metal's, is left out, and so is their scattering of phonons. In our test, InAs, InSb and black phosphorus, whose calculated gaps are under 0.1 eV, came within 13% of their measured conductivities. Cu, TiC and θ-TaN came within 15% of the lattice's part in published calculations that have that scattering, but W was 4 times as high. Al was about 2 to 3.5 times as high as published even without it. TiN, HfN, TaC and NbC, which were checked for their high values, were 4 to 9 times as high as published lattice parts.", "The heat capacity is 1.39 MJ/(m³ K). In displacements as large as classical thermal motion's, the cubic forces are 39% of the harmonic ones. The strongest bonds set that figure, which says little of a loosely held atom. Over all the modes, most of which carry little heat, the phonons' widths are on average 7.0% of their frequencies, and would be 3.0% without four-phonon scattering. Four-phonon collisions make 30% of the scattering of those that carry the heat.", "Half of the heat is carried by phonons below 53 cm⁻¹, and nine tenths below 84, in a spectrum that reaches 122. Half is carried by free paths of over 4.0 nm, in modes that hold 9.6% of the heat capacity. Half is carried by phonons that are faster than 1.8 km/s, and half by those that live longer than 1.9 ps. These medians follow whichever modes still carry the heat, so more scattering can raise them.", "By frequency, in steps of 10 cm⁻¹ from zero, the shares of the heat are 3, 8, 10, 11, 14, 13, 13, 13 and 10%, with 5% above 90. By branch, counted from the lowest at each wavevector, they are 28, 33, 35, 2, 1 and 2%.", "These are the 8 modes with the largest shares of the heat on this mesh of 9,261 wavevectors, each with its number of equivalent wavevectors, its frequency, speed and lifetime, and their joint share: branch 3 at q = (1/21, 1/21, 1/21), ×8, 13 cm⁻¹, 2.9 km/s, 42 ps, 2.8%; branch 1 at q = (2/21, 2/21, 0), ×12, 10 cm⁻¹, 1.4 km/s, 60 ps, 1.1%; branch 2 at q = (2/21, 0, 0), ×6, 7 cm⁻¹, 1.4 km/s, 100 ps, 1.1%; branch 1 at q = (2/21, 0, 0), ×6, 7 cm⁻¹, 1.4 km/s, 100 ps, 1.1%; branch 1 at q = (4/21, 2/21, 0), ×24, 16 cm⁻¹, 1.4 km/s, 34 ps, 1.0%; branch 1 at q = (5/21, 1/7, 1/21), ×48, 22 cm⁻¹, 1.5 km/s, 13 ps, 0.8%; branch 3 at q = (1/7, 1/21, 1/21), ×24, 27 cm⁻¹, 3.3 km/s, 3.7 ps, 0.7%; branch 2 at q = (5/21, 1/21, 1/21), ×24, 20 cm⁻¹, 1.8 km/s, 15 ps, 0.7%. The modes nearest Γ also stand for the longer waves that the mesh misses, so their shares, and those of the lowest frequencies, depend on the mesh. The four-phonon rates are sampled at random, so the lifetime and share of a mode that is scattered mostly that way can be far off.", "It would be 66% higher without four-phonon scattering, the same with one isotope of each element, and 1% higher by relaxation times. The rise without four-phonon scattering is more than those collisions' share suggests, partly since it rests on modes with little other scattering, which are sampled coarsely. Tunnelling between modes gives 7% of it, or 0.11 W/(m K), which is left out of the shares of the heat above. Tunnelling isn't calculated again for any figure in grains, with one isotope or without four-phonon scattering. Our own correction for the longest sound waves, which phono3py's mesh samples poorly, gives 3% of the conductivity. In grains of 100 nm, whose walls scatter every phonon, it is 1.41 W/(m K), or 91% as much.", "At 600 K its phonons are strongly damped. Heat then also shifts their frequencies, which is left out, and can change the value by a third or more.", "A separate calculation of its harmonic spectrum, by frozen waves, found no imaginary mode at its own wavevectors.", "The remaining notes are on the crystal's structure and ground state.", "The crystal lies 48 meV per atom above another structure of this formula, one built by analogy with a form of InSe, in space group R3m."]}, "run_times": {"this_property": ["Drawing of randomly displaced supercells: 1 s on 4 vCPUs (AMD EPYC).", "r²SCAN+rVV10 single point, 76 runs: from 18 s (18 atoms, 72 k-points) to 59 s (32 atoms, 72 k-points) on 16 vCPUs, summing to 42 min.", "phono3py and FourPhonon, phonon Boltzmann transport with three-phonon scattering and randomly sampled four-phonon processes, after a fit of force constants to given forces (2 atoms, 9,261 three-phonon q-points): 2.6 min on 16 vCPUs (AMD EPYC).", "Together these used 12 vCPU-hours."]}}